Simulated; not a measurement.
{"formula": "Y4CoCr3O12", "space_group": "P-1", "property": "orbital make-up of the electronic states", "method": {"name": "r²SCAN+U (U = 2.3 eV on Co and 1 eV on Cr), with Löwdin's projections of the states", "program": "our DFT code", "known_error": "In our tests on eleven compounds of Cr to Ni, VASP's U, which acts on other orbitals than our DFT code's, gave the d states 1 to 9 points more of the valence edge, in one made the lowest empty state another band's, and moved the d states' centre up by up to 0.4 eV and the anion's p down by up to 0.6 in the five where those were compared, while another choice of orbitals often changes a share by 10 to 60% of itself."}, "notes": ["Our DFT code projects the states on free atoms' orbitals, made orthogonal by Löwdin's method, and our own script averages over energy, so counts and shares are approximate.", "A shell's centre is the mean energy of the middle 80% of its filled states, over all its element's atoms, and its marks are the means around their 10% and 90% points. Its count includes its share of the bonds, so a formally empty shell has one too.", "What a shell has below the lowest energy that is counted, as in the 2s bands of N, O and F, is left out, so its count can be short.", "Energies are from the valence-band top, and states are counted down to −12 eV. A shell may have gaps between its marks, so its centre is a mean and needn't be a level. Weight in a distant band can pull a mark far out, and the centre too.", "The U lowers the filled states of the shell that it acts on and raises the empty ones, so these figures depend on its size.", "The shares of the highest filled and the lowest empty state are means over any states that are degenerate with them. Those within 0.3 eV can differ, since a flatter band nearby can outweigh that state.", "The rest of the states lies in shells that aren't named, such as most elements' outer s, or in no orbital, as between the atoms. Most metals' empty p shells aren't projected on, so their neighbours' counts and shares take in part of that weight.", "The d shell of Y is wide enough to take in part of the neighbours' states, so its weight in the filled states can be too high.", "The remaining notes are on the crystal's structure and ground state.", "In our tests on oxides, the gap in r²SCAN with a U missed measured ones by 0.5 eV on average, and was about as often too wide as too narrow.", "r²SCAN+U can choose the wrong magnetic order, or give one to a crystal that really has none."], "structure": {"cell": {"a": 5.223, "b": 5.51, "c": 7.506, "alpha": 90.28, "beta": 90.11, "gamma": 90.1}, "sites": [["Y", "2i", 0.0164, 0.4309, 0.2478], ["Y", "2i", 0.4806, 0.9334, 0.2481], ["Co", "1a", 0, 0, 0], ["Cr", "1b", 0, 0, 0.5], ["Cr", "1e", 0.5, 0.5, 0], ["Cr", "1h", 0.5, 0.5, 0.5], ["O", "2i", 0.105, 0.9664, 0.7539], ["O", "2i", 0.1921, 0.7017, 0.0529], ["O", "2i", 0.1926, 0.6978, 0.4471], ["O", "2i", 0.3017, 0.197, 0.0531], ["O", "2i", 0.3065, 0.1976, 0.4462], ["O", "2i", 0.3969, 0.4658, 0.7505]], "relaxed_in": "r²SCAN+U (U = 2.3 eV on Co and 1 eV on Cr)", "starting_structure": "a guess, made by putting other elements into another crystal's structure, and relaxing or resizing it with learned potentials"}, "values": {"filled_shells": {"Y 4d": {"electrons_per_atom": 1.2, "centre_eV": -3.8, "lower_mark_eV": -5.6, "upper_mark_eV": -1.7}, "Co 3d": {"electrons_per_atom": 7.1, "centre_eV": -3.22, "lower_mark_eV": -5.4, "upper_mark_eV": -1.3}, "Cr 3d": {"electrons_per_atom": 4.1, "centre_eV": -2.34, "lower_mark_eV": -5.1, "upper_mark_eV": -0.2}, "O 2p": {"electrons_per_atom": 5.0, "centre_eV": -3.32, "lower_mark_eV": -5.3, "upper_mark_eV": -1.4}}, "shares_within_0.3_eV_of_the_valence_band_top_percent": {"Cr 3d": 56, "O 2p": 38, "Y 4d": 2, "Co 3d": 1, "the rest": 3}, "shares_within_0.3_eV_of_the_conduction_band_bottom_percent": {"Co 3d": 60, "O 2p": 19, "Cr 3d": 13, "Y 4d": 2, "the rest": 6}, "shares_of_the_highest_filled_state_percent": {"Cr 3d": 53, "O 2p": 41, "Y 4d": 2, "Co 3d": 1, "the rest": 2}, "shares_of_the_lowest_empty_state_percent": {"Co 3d": 55, "Cr 3d": 22, "O 2p": 15, "Y 4d": 2, "the rest": 6}, "other_spins_edge_below_the_valence_band_top_eV": 0.05, "other_spins_edge_above_the_conduction_band_bottom_eV": 0.17, "top_and_bottom_have_opposite_spins": false}, "ground_state": {"method": "r²SCAN+U", "program": "our DFT code", "energy_above_hull_meV_per_atom": 4, "magnetic_order": "ferrimagnetic"}, "run_times": {"this_property": ["Our DFT code, r²SCAN+U single point with density of states (20 atoms, 100 k-points, 880-point k-mesh for the density of states, spin-polarised): 2.8 min on 16 vCPUs (AMD EPYC)."]}}